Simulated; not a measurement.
{"formula": "NbAl3", "space_group": "I4/mmm", "property": "relaxed structure and ground state", "method": {"name": "r²SCAN", "program": "VASP 6.6.1", "in_general": "The crystal is relaxed with density functional theory in VASP, a plane-wave PAW code, using r²SCAN, a meta-GGA functional, with spin. DFT starts from a learned potential's guess (PET-MAD or PET-OMat) where that lies near the starting structure, and from the starting structure too where the guess goes far. A few collinear magnetic orders are tried wherever a moment survives, and the relaxation keeps the starting symmetry unless such an order lowers it. All this is at 0 K, for perfectly ordered crystals, without zero-point energy, spin–orbit coupling, a Hubbard U or long-range dispersion forces. VASP gives the energies, forces and stresses, and our own optimiser moves the atoms and the cell, with the stress corrected for the finite cutoff."}, "structure": {"cell": {"a": 3.832, "c": 8.572}, "sites": [["Nb", "2a", 0, 0, 0], ["Al", "2b", 0, 0, 0.5], ["Al", "4d", 0, 0.5, 0.25]], "relaxed_in": "r²SCAN", "starting_structure": "a calculated one from the Materials Project", "before_relaxation": {"space_group": "I4/mmm", "cell": {"a": 3.834, "c": 8.585}, "sites": [["Nb", "2a", 0, 0, 0], ["Al", "2b", 0, 0, 0.5], ["Al", "4d", 0, 0.5, 0.25]]}}, "values": {"volume_Å3_per_atom": 15.73, "density_g_per_cm3": 4.59, "formation_energy_eV_per_atom": -0.483, "cohesive_energy_eV_per_atom": 4.79, "band_gap_eV": 0.0, "magnetic_order": "none"}, "notes_on_the_results": {"notes": ["Relaxed NbAl₃: space group I4/mmm, 4 atoms in the primitive cell, 15.73 Å³ per atom, 4.59 g/cm³", "Neighbours: Nb has 12 Al (4 at 2.71 and 8 at 2.87 Å) [cuboctahedron]. Al1 has 4 Nb at 2.71 Å and 8 Al at 2.87 Å [cuboctahedron]. Al2 has 8 Al (4 at 2.71 and 4 at 2.87 Å) and 4 Nb at 2.87 Å [cuboctahedron]. The shortest Nb–Nb distance is 3.83 Å.", "Formation energy: −0.483 eV per atom, from bcc Nb (space group Im-3m) and fcc Al (space group Fm-3m).", "Cohesive energy: 4.79 eV per atom, from free atoms. The elements' own are Nb 6.40, Al 3.60.", "Magnetism: no moments survive from a start with parallel spins.", "Band gap (r²SCAN): none, as the valence and conduction bands overlap, by at least 0.32 eV. The density of states at the Fermi level, averaged over about 0.1 eV, is 0.13 per eV per atom."]}, "run_times": {"this_calculation": ["VASP, r²SCAN single point (4 atoms, 75 k-points, spin-polarised, light settings): 27 s on 4 vCPUs (AMD EPYC).", "The learned potential PET-OMat, finite-difference Hessian to precondition DFT's relaxation, 3 runs (4 atoms): 9 to 10 s each on 4 vCPUs (AMD EPYC), summing to 28 s.", "VASP, r²SCAN relaxation, 2 runs (4 atoms, 2 steps): 40 s (147 k-points) and 57 s (400 k-points) on 4 vCPUs (AMD EPYC).", "VASP, r²SCAN relaxation (4 atoms, 2,025 k-points, 2 steps): 56 s on 16 vCPUs (AMD EPYC).", "VASP, r²SCAN single point with band energies (4 atoms, 800 k-points, bands at 743 k-points): 4.1 min on 4 vCPUs (AMD EPYC).", "Together these used 41 vCPU-minutes."]}}